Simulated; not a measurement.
{"formula": "Zr4Ga2Al9Si", "space_group": "Pmmm", "property": "orbital make-up of the electronic states", "method": {"name": "r²SCAN, with Löwdin's projections of the states", "program": "our DFT code", "known_error": "In our tests on 61 crystals, our DFT code and VASP agreed within 0.05 eV on a centre and 1 point on a share nine times in ten, but another choice of orbitals often changes a share by 10 to 60% of itself, and typically moves a centre by 0.1 eV, or by 0.3 for an early metal's d and 0.7 for a metal's p."}, "notes": ["Our DFT code projects the states on free atoms' orbitals, made orthogonal by Löwdin's method, and our own script averages over energy, so counts and shares are approximate.", "A shell's centre is the mean energy of the middle 80% of its filled states, over all its element's atoms, and its marks are the means around their 10% and 90% points. Its count includes its share of the bonds, so a formally empty shell has one too.", "Energies are from the Fermi level, and states are counted down to −17 eV. A shell may have gaps between its marks, so its centre is a mean and needn't be a level. Weight in a distant band can pull a mark far out, and the centre too.", "Densities of states are of both spins, and are converged to about 5%, except beside narrow peaks and in dips. Those at the Fermi level are averaged over about 0.1 eV, so beside a steep edge they take in its tail.", "The rest of the states lies in shells that aren't named, such as most elements' outer s, or in no orbital, as between the atoms. Most metals' empty p shells aren't projected on, so their neighbours' counts and shares take in part of that weight."], "structure": {"cell": {"a": 3.946, "b": 4, "c": 17.272}, "sites": [["Zr", "2q", 0, 0, 0.1201], ["Zr", "2t", 0.5, 0.5, 0.3845], ["Ga", "2q", 0, 0, 0.3678], ["Al", "1b", 0.5, 0, 0], ["Al", "1d", 0.5, 0, 0.5], ["Al", "1e", 0, 0.5, 0], ["Al", "2r", 0, 0.5, 0.2483], ["Al", "2s", 0.5, 0, 0.2486], ["Al", "2t", 0.5, 0.5, 0.1233], ["Si", "1g", 0, 0.5, 0.5]], "relaxed_in": "r²SCAN", "starting_structure": "a calculated one, made by putting other elements into a structure from the Materials Project or the Crystallography Open Database and relaxing it with the learned potential PET-OMat"}, "values": {"filled_shells": {"Zr 4d": {"electrons_per_atom": 3.5, "centre_eV": -2.6, "lower_mark_eV": -6.0, "upper_mark_eV": -0.7}, "Ga 4s": {"electrons_per_atom": 1.1, "centre_eV": -6.58, "lower_mark_eV": -9.7, "upper_mark_eV": -1.9}, "Ga 4p": {"electrons_per_atom": 2.0, "centre_eV": -4.01, "lower_mark_eV": -8.3, "upper_mark_eV": -1.5}, "Al 3p": {"electrons_per_atom": 2.1, "centre_eV": -3.88, "lower_mark_eV": -8.2, "upper_mark_eV": -1.3}, "Si 3p": {"electrons_per_atom": 2.7, "centre_eV": -3.92, "lower_mark_eV": -7.5, "upper_mark_eV": -1.4}}, "states_at_the_fermi_level_per_eV_per_atom": 0.27, "mean_states_per_eV_per_atom_in_ranges_from_the_fermi_level": {"−1.5 to 0 eV": 0.31, "−0.3 to 0 eV": 0.26, "0 to 0.3 eV": 0.3, "0 to 1.5 eV": 0.42}, "shares_at_the_fermi_level_percent": {"Zr 4d": 52, "Al 3p": 23, "Ga 4p": 6, "Si 3p": 5, "Ga 4s": 1, "the rest": 12}, "states_at_the_fermi_level_per_eV_per_atom_of_its_element": {"Zr 4d": 0.57, "Ga 4s": 0.031, "Ga 4p": 0.14, "Al 3p": 0.11, "Si 3p": 0.23}}, "ground_state": {"method": "r²SCAN", "program": "our DFT code", "energy_above_hull_meV_per_atom": 23, "magnetic_order": "none"}, "notes_on_the_results": {"notes": ["Within 1.5 eV of the Fermi level the density of states, per eV and atom and averaged over about 0.1 eV, is highest (0.61) at +1.10 eV. Within 1.5 eV of the Fermi level it is lowest (0.21) at −0.60 eV."]}, "run_times": {"this_property": ["Our DFT code, r²SCAN single point with density of states (16 atoms, 243 k-points, 1,156-point k-mesh for the density of states): 33 s on 16 vCPUs (AMD EPYC)."]}}